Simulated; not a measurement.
{"formula": "NiRh2", "space_group": "P4/nmm", "property": "magnetic ground state among collinear orders", "method": {"name": "r²SCAN", "program": "dft", "known_error": "On metals of V to Ni other than oxides and halides in our tests, it told rightly whether a magnet has a net moment or is an antiferromagnet in 82 of 96, made strong magnets' net moments 14% too large on average, and gave moments to 13 of 22 that have no magnetic order. Its competing phases and elements may have used any of our builds. Put on one zero, their energies agreed within 0.13 meV per atom in nine of ten, but about one magnetic run in fifty ended in another state."}, "notes": ["The moments are spins alone, and a site's is that within a sphere whose radius is about 0.4 of its atom's shortest bond.", "A label such as Rh2 counts that element's sites, in the structure's order.", "Moments that are too large can reverse the polarisation's sign, as they do in iron.", "In our tests r²SCAN made most magnetic metals' net moments too large, a few by over half. A weak moment can be several times too large, and even a large one may not be real."], "caution": "Some of these results are doubtful; see the notes after them.", "structure": {"origin_choice": 2, "cell": {"a": 2.657, "c": 10.873}, "sites": [["Ni", "2c", 0.25, 0.25, 0.0737], ["Rh", "2c", 0.25, 0.25, 0.4121], ["Rh", "2c", 0.25, 0.25, 0.7645]], "relaxed_in": "r²SCAN", "starting_structure": "a calculated one from the Alexandria database"}, "values": {"magnetic_order": "ferromagnetic", "kind_of_order_is_decided_in_this_method": false, "net_moment_μB_per_formula_unit": 1.37, "magnetisation_T": 0.42, "site_moments_μB": {"Ni": 0.93, "Rh2": 0.51}, "spin_polarisation_at_fermi_level_percent": -20, "list_of_orders": [{"order": "parallel spins", "energy_meV_per_magnetic_atom": 0}, {"order": "spins opposed in none of the Ni–Ni pairs at 2.47 Å, none at 2.66 Å and all of the Rh2–Rh2 pairs at 6.05 Å", "energy_meV_per_magnetic_atom": 2.0}, {"order": "spins opposed in all of the Ni–Ni pairs at 2.47 Å, none at 2.66 Å and none of the Rh2–Rh2 pairs at 6.05 Å (0.7 μB on Ni)", "energy_meV_per_magnetic_atom": 29}]}, "ground_state": {"method": "r²SCAN", "program": "dft", "energy_above_hull_meV_per_atom": 34}, "notes_on_the_results": {"notes": ["By their coarse meshes of k-points, the list's energies can be several meV off.", "The polarisation is averaged over about 0.1 eV, and is negative since it favours the minority spin.", "The magnetic order is undecided, since the lowest states are too close to rank with confidence. One of them has opposed spins and no net moment, and the values are for another.", "This is the lowest state found from 16 collinear starts. The list's distances and energies, per magnetic atom, are from rougher runs with fewer k-points, on the structure relaxed from parallel spins. With the full k-points, and relaxed only where that promised a gain, the best other state lies 1.3 meV per magnetic atom higher. The list leaves out further states, from +33 up. The atoms that count as magnetic here are all of the Ni and half of the Rh."]}}